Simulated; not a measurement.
{"formula": "MnAu6Zn2", "space_group": "C2/m", "property": "plasma frequency and Fermi velocity", "method": {"name": "r²SCAN", "program": "The DFT code and BoltzTraP2 26.3.1", "known_error": "In our tests on 28 metals, its plasma frequencies missed the measured ones by 13% in the median and were mostly too high, most of all in the magnets Fe and FeSn, at 1.7 and 2.6 times the measured."}, "notes": ["BoltzTraP2 interpolated the bands from 3864 irreducible k-points. The sums over the Fermi surface are at 300 K, without spin–orbit coupling. The plasma frequency is Drude's, unscreened. All electrons are taken to have one mean free path λ, which isn't calculated. Correlations that make electrons heavier are left out.", "These are the figures of the magnetic order that is given, and can change much with that order.", "The remaining notes are on the crystal's structure and ground state.", "r²SCAN can give a metal moments that are too large, or that the real one lacks, and can choose the wrong order."], "values": {"plasma_frequency_eV": 5.4, "rms_fermi_velocity_1e5_m_per_s": 8.44, "resistivity_times_mean_free_path_1e-16_ohm_m2": 14.9, "lowest_plasma_frequency_eV": 4.62, "highest_plasma_frequency_eV": 6.25, "resistivity_times_mean_free_path_along_best_axis_1e-16_ohm_m2": 11.4, "resistivity_times_mean_free_path_along_worst_axis_1e-16_ohm_m2": 19.4}, "structure": {"cell": {"a": 10.279, "b": 4.902, "c": 7.436, "beta": 126.01}, "sites": [["Mn", "2a", 0, 0, 0], ["Au", "4i", 0.0998, 0, 0.4324], ["Au", "4i", 0.3187, 0, 0.3022], ["Au", "4i", 0.443, 0, 0.7784], ["Zn", "4i", 0.2327, 0, 0.8854]], "relaxed_in": "r²SCAN", "starting_structure": "a calculated one from the Alexandria database"}, "ground_state": {"method": "r²SCAN", "program": "dft", "energy_above_hull_meV_per_atom": 58, "magnetic_order": "antiferromagnetic"}, "notes_on_the_results": {"notes": ["The plasma frequency is 6.25 eV along b, 5.19 at 3° from a and 4.62 at 3° from the normal to the ab plane, with a root mean square of 5.40. On their own k-mesh, these sums have 0.26 states per eV and atom at the Fermi level.", "The resistivity times λ is 11.4 × 10⁻¹⁶ Ω m² along b, 16.0 along a and 19.4 normal to the ab plane, with a harmonic mean of 14.9."]}, "run_times": {"this_property": ["r²SCAN single point with band energies, 30 runs (18 atoms, 280 k-points, spin-polarised): from 38 s (bands at 160 k-points) to 3.6 min (bands at 253 k-points) on 16 vCPUs, summing to 61 min.", "BoltzTraP2, band interpolation and Boltzmann transport, 4 runs (18 atoms, 20 bands): from 11 s (77 irreducible k-points) to 19 s (194 irreducible k-points) on 4 vCPUs, summing to 64 s.", "BoltzTraP2, band interpolation and Boltzmann transport (18 atoms, 20 bands, 3,864 irreducible k-points): 49 s on 32 vCPUs (AMD EPYC).", "Together these used 17 vCPU-hours."]}}